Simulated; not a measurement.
{"formula": "SnV3S6", "space_group": "P6_3/mcm", "property": "magnetocrystalline anisotropy and orbital moments", "method": {"name": "r²SCAN with spin–orbit coupling, by second variation with a local stand-in for r²SCAN's exchange–correlation kernel in the spins' response", "program": "dft", "known_error": "Our tests hardly cover such a crystal, and so don't give its error."}, "notes": ["These values belong to the calculated collinear order, which may well not be the real one, and another order would have others.", "Orbital moments are means over a site's atoms, within atomic spheres, in second variation, and positive where parallel to the atom's spin.", "The finest k-mesh has 576 points, with 411 empty bands and a smearing of 0.1 eV.", "The anisotropy is for 0 K, and includes the dipolar energy. We haven't tested the orbital moments against measurements.", "The remaining notes are on the crystal's structure and ground state.", "r²SCAN can choose the wrong magnetic order, or give one to a crystal that really has none."], "caution": "Some of these results are doubtful; see the notes after them.", "structure": {"cell": {"a": 5.64, "c": 14.331}, "sites": [["Sn", "2b", 0, 0, 0], ["V", "2a", 0, 0, 0.25], ["V", "4c", "1/3", "2/3", 0.25], ["S", "12k", 0.3325, 0, 0.1485]], "relaxed_in": "r²SCAN", "starting_structure": "a guess, made by putting other elements into another crystal's structure, and relaxing or resizing it with learned potentials"}, "values": {"anisotropy_constant_MJ_per_m3": -0.15, "anisotropy_energy_meV_per_magnetic_atom": -0.062, "easy_plane_at_right_angles_to": "c", "direction_is_clear_of_the_known_error": null, "orbital_moments_μB": {"spins along c": {"V1": -0.002, "V2": -0.012}, "spins along a": {"V1": -0.006, "V2": -0.011}}}, "ground_state": {"method": "r²SCAN", "program": "dft", "energy_above_hull_meV_per_atom": 75, "magnetic_order": "antiferromagnetic"}, "notes_on_the_results": {"notes": ["In the calculated order, spins are opposed in 1/3 of the V1–V2 pairs at 3.26 Å and in 2/3 of the V2–V2 pairs at 3.26 Å. An element's sites are numbered as they come in the structure. The real crystal's pattern can be another.", "These values may be far off, even in sign, since it is an insulator whose V has 0 of one spin's d orbitals, and none of the other's, over 80% full.", "Spin–orbit coupling is added to the collinear state by second variation. In r²SCAN the spin moments within atomic spheres are V1 ±0.66; V2 ±1.08; S ±0.07 and 0.00 μB.", "The spins come out lying in the plane at right angles to c. Along c they cost 0.062 meV per magnetic atom more, so K = −0.150 MJ/m³, to within about 0.005 from the k-points and their smearing. In our tests on insulators semilocal functionals have missed by as much as this K, so which direction is easiest is in some doubt. The order has less symmetry than the crystal, and this is for the domain whose spins are reversed by the shortest step along [110] and kept by that along a.", "In meV per magnetic atom, the energy along a less that along c is made of −0.061 from spin–orbit coupling in second variation and −0.001 from the dipolar fields of every atom's moment, an anion's too (without a sample's shape). Half the change in each element's spin–orbit energy is Sn −0.007, V −0.048, S −0.006. That splits what two elements cause together equally between them, and would add up to the first part if second order were exact.", "The DFT code's own check of how the spins respond is poor here, so second variation may be far off a self-consistent result.", "The remaining notes are on the crystal's structure and ground state.", "In its magnetic order, a distortion shifts atoms by up to 0.02 Å, which is averaged out in the structure that is given.", "Calculated moments can open a gap as narrow as this crystal's in one that is really a metal, as r²SCAN's do in TaSe₂, though a real gap may also be wider."]}, "run_times": {"this_property": ["r²SCAN single point with force-theorem magnetic anisotropy, 2 runs (40 atoms, 72 k-points, spin-polarised): 8.2 min and 33 min (576-point k-mesh for the non-self-consistent bands) on 16 vCPUs (AMD EPYC).", "pymatgen, Ewald sums of magnetic dipoles: 1 s on 4 vCPUs (Intel Xeon).", "Together these used 11 vCPU-hours."]}}